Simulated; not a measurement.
{"formula": "Sr4AlNbO8", "space_group": "P2_1/c", "property": "point defect", "of": {"defect": "interstitial H"}, "method": {"name": "r²SCAN supercell at one k-point, searched from several starting structures in PBEsol, corrected for its size, and set against HSE06's band edges", "program": "VASP 6.6.1, with our DFT code for the band edges and the permittivity, and pydefect 0.10.1 for the correction", "known_error": "Hydrogen's levels were 0.07 eV from measured ones on average in eight semiconductors, though in wide gaps it came out deep where a shallow state is also seen; formation energies were 0.5 eV off for Schottky and Frenkel pairs, nearly all in halides, and a like calculation of neutral oxygen vacancies was 0.8 eV off."}, "notes": ["Charges from +1 to −1 were calculated, in a supercell of 112 atoms whose images lie 9.2 Å apart. There, at one mean-value k-point, away from Γ, VASP relaxed eleven defect structures with PBEsol, and then, with r²SCAN, the best at each charge that the defect held. A relaxation stops, often at its first step in the second functional, once it is predicted to gain under 4 meV more in the first or 8 meV in the second, and that gain is counted. One that runs out of steps may have up to 50 meV left. The size correction (after Kumagai and Oba) uses a static permittivity of 16 to 43 by axis.", "Only its likeliest places were calculated, so a lower one may have been missed. Only the nearest neighbours are listed, so longer bonds may be left out. In such a compound of Nb, HSE06's gap may be too wide as well as too narrow, and the levels' depths err with it. The edges' error also passes into the formation energies of charged states, and of those with a shallow or localised carrier.", "The remaining notes are on the crystal's structure and ground state.", "In a wide-gap oxide of Ti, V, Nb, Ta, Mo or W, the gap in r²SCAN is typically 0 to 15% below the measured edge of absorption, by our tests."], "values": {"host_band_gap_eV": 4.61, "stable_charges": [1, -1], "transition_levels": [{"charges": "+1/-1", "above_valence_band_eV": 3.75, "below_conduction_band_eV": 0.86}], "formation_energy_with_fermi_level_at_valence_band_top_eV": {"+1": -2.12, "-1": 5.37}, "formation_energy_with_fermi_level_in_mid_gap_eV": 0.18, "growth_for_these_energies": {"favours_the_defect": "most", "chemical_potentials_from_elements_at_0_K_eV": {"H": -0.71}, "in_equilibrium_with": ["H₂ gas at 1000 K and 1 bar"]}}, "structure": {"cell": {"a": 7.175, "b": 5.821, "c": 19.715, "beta": 97.55}, "sites": [["Sr", "4e", 0.0019, 0.2499, 0.3651], ["Sr", "4e", 0.2115, 0.2205, 0.5463], ["Sr", "4e", 0.3611, 0.7162, 0.7906], ["Sr", "4e", 0.4738, 0.7516, 0.0966], ["Al", "4e", 0.2321, 0.7163, 0.4428], ["Nb", "4e", 0.1609, 0.2406, 0.7111], ["O", "4e", 0.0026, 0.5108, 0.7442], ["O", "4e", 0.049, 0.7099, 0.8747], ["O", "4e", 0.1604, 0.699, 0.0219], ["O", "4e", 0.2526, 0.0844, 0.9431], ["O", "4e", 0.2885, 0.0333, 0.1617], ["O", "4e", 0.2964, 0.5097, 0.1786], ["O", "4e", 0.3212, 0.2239, 0.2948], ["O", "4e", 0.439, 0.6589, 0.9216]], "relaxed_in": "r²SCAN", "starting_structure": "a calculated one from the Materials Project"}, "ground_state": {"method": "r²SCAN", "program": "our DFT code", "energy_above_hull_meV_per_atom": 5, "magnetic_order": "none"}, "notes_on_the_results": {"notes": ["Aligned by the mean electrostatic potential, HSE06's valence-band top lies 0.76 eV below r²SCAN's, and its conduction-band bottom 0.30 eV above r²SCAN's, whose gap is 3.54 eV with the supercell's settings. Unless it is said below, a deep level stays put while those edges move, so its depth changes by that edge's shift.", "The level (+1/−1) takes more than one electron at once (negative U), and there the charge 0 lies 0.17 eV higher with its electron self-trapped (and its self-interaction taken out).", "At a charge of +1, it has 1 O at 1.03 Å. At a charge of −1, it has 1 Al at 1.80 Å and 3 Sr at 2.29 to 2.43 Å.", "The following capture's numbers are only for information, and aren't settled, since one of its two states is never stable. At a charge of 0 the defect can capture a hole from the valence-band top, which frees 3.91 eV. The atoms then move, by 2.2 amu^½ Å in mass-weighted distance, and give 0.58 eV to phonons, so the emission peaks at 3.33 eV. Of that relaxation, 0.22 eV is the correction for the cell's size, mostly for the ions' polarisation beyond it. The motion and its forces are only those within the cell. By the forces that set off that motion, the phonons' mean energy is 71 meV, and so the Huang–Rhys factor is 8.2. That makes the band 0.48 eV wide at half its height in the cold, and 0.51 eV at 300 K. The two states' parabolas cross 4.7 eV up, which is the classical barrier to capture without light. Any error in HSE06's gap passes into these energies. This capture is at the level (+1/0), 3.91 eV above the valence-band top and 0.69 eV below the conduction-band bottom. That isn't among the levels above, since the state at a charge of 0 misses being stable by 0.17 eV where it comes nearest. In that state the electron traps itself. 35% of its orbital is on one Nb, with 47% in all on three more Nb, up to 5.8 Å away. The first Nb's 6 bonds to O, of 1.90 to 2.11 Å, change by between −0.02 and +0.05 Å.", "With the Fermi level at the valence-band top, the formation energy is 1.79 eV at a charge of 0. By these runs that charge is never stable.", "H₂ is taken as no richer than at 1000 K and 1 bar, and all else is at 0 K. Steam and hydrogen's other gaseous compounds are counted only as solids at 0 K, so in a crystal that hydrogen reduces easily the true formation energy is higher. With the Fermi level less than 2.12 eV above the valence-band top its energy is below zero, so it would form until it had pushed the Fermi level back."]}, "run_times": {"this_property": ["Our DFT code, r²SCAN single point (56 atoms, 12 k-points): 9 s on 16 vCPUs (AMD EPYC).", "Our DFT code, HSE06 single point with band energies (56 atoms, 8 k-points, bands at 1 k-point): 3.5 min on 32 vCPUs (Intel Xeon).", "Our DFT code, r²SCAN single point with band energies (56 atoms, 24 k-points, bands at 4 k-points): 17 s on 16 vCPUs (AMD EPYC).", "Our DFT code, r²SCAN DFPT Γ-point phonons, permittivity and Born charges with their ground state (56 atoms, 12 k-points, further k-points of its own for the field's response): 4.1 min on 16 vCPUs (AMD EPYC).", "pydefect, finite-size charge corrections, 14 runs: 2 to 5 s each on 4 vCPUs (Intel Xeon), summing to 41 s.", "Its runs, timed or not, include those on the perfect crystal, and any on an element, but not those behind its hull of competing phases."]}}